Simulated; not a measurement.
{"formula": "Rb2Ni3S4", "space_group": "P6_3/mmc", "property": "band gap", "method": {"name": "HSE06, without phonons or spin–orbit coupling, but for the values that name the coupling", "program": "dft", "known_error": "In our tests on eight compounds of Cr, Fe, Co or Ni without moments, HSE06's gap was always wider than the measured one, by 0.5 to 2.3 eV, about as much as it lay above plain r²SCAN's."}, "notes": ["HSE06's band edges were sought on its k-mesh, at points where the ground state's bands lie at or near their edges, and where its own levels pointed to a narrower gap. So a place that symmetry doesn't fix is usually taken from those bands, and is only rough.", "Coordinates of k are in the reciprocal axes of the conventional cell."], "structure": {"cell": {"a": 5.794, "c": 14.404}, "sites": [["Rb", "4f", "1/3", "2/3", 0.0943], ["Ni", "6h", 0.8336, 0.6672, 0.25], ["S", "4e", 0, 0, 0.151], ["S", "4f", "1/3", "2/3", 0.65]], "relaxed_in": "r²SCAN", "starting_structure": "a guess, made by putting other elements into another crystal's structure, and relaxing or resizing it with learned potentials"}, "values": {"band_gap_eV": 2.29, "gap_type": "indirect", "valence_top_at": "K", "conduction_bottom_at": "near k = (0.2, 0.2, 0)", "least_direct_gap_eV": 2.57, "least_direct_gap_at": "near k = (0.24, 0.22, 0)", "band_gap_with_spin_orbit_eV": 2.29}, "ground_state": {"method": "r²SCAN", "program": "dft", "energy_above_hull_meV_per_atom": 0, "band_gap_eV": 1.04, "magnetic_order": "none"}, "notes_on_the_results": {"notes": ["At their nearest, the two edges' k-points lie 0.29 Å⁻¹ apart.", "Spin–orbit coupling doesn't change the gap in r²SCAN on this structure, and so is taken not to change HSE06's."]}, "run_times": {"this_property": ["HSE06 single point with band energies (18 atoms, 50 k-points, bands at 6 k-points): 82 s on 16 vCPUs (Intel Xeon).", "r²SCAN+SOC single point with band energies (18 atoms, 32 k-points, with a search for the band edges over many further k-points): 15 s on 16 vCPUs (AMD EPYC).", "Together these used 26 vCPU-minutes.", "Of these, the runs added for a study of the band edges with spin–orbit coupling (methods run: r²SCAN+SOC) used 4.0 vCPU-minutes.", "A calculation may also rest on runs that weren't added for it."]}}